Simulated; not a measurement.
{"formula": "CaY5In4", "space_group": "P4/mmm", "property": "plasma frequency and Fermi velocity", "method": {"name": "r²SCAN", "program": "The DFT code and BoltzTraP2 26.3.1", "known_error": "In our tests on 28 metals, its plasma frequencies missed the measured ones by 13% in the median and were mostly too high, most of all in the magnets Fe and FeSn, at 1.7 and 2.6 times the measured."}, "notes": ["BoltzTraP2 interpolated the bands from 3227 irreducible k-points. The sums over the Fermi surface are at 300 K, without spin–orbit coupling, averaged over magnetic domains. The plasma frequency is Drude's, unscreened. All electrons are taken to have one mean free path λ, which isn't calculated. Correlations that make electrons heavier are left out.", "These are the figures of the magnetic order that is given, and can change much with that order."], "caution": "The crystal's structure or ground state is in some doubt; see the notes after the results.", "structure": {"cell": {"a": 3.712, "c": 20.882}, "sites": [["Ca", "1a", 0, 0, 0], ["Y", "1d", 0.5, 0.5, 0.5], ["Y", "2h", 0.5, 0.5, 0.1327], ["Y", "2h", 0.5, 0.5, 0.3166], ["In", "2g", 0, 0, 0.2228], ["In", "2g", 0, 0, 0.4083]], "relaxed_in": "r²SCAN", "starting_structure": "a calculated one from the Alexandria database"}, "values": {"plasma_frequency_eV": 1.98, "rms_fermi_velocity_1e5_m_per_s": 3.03, "resistivity_times_mean_free_path_1e-16_ohm_m2": 44.6, "lowest_plasma_frequency_eV": 1.39, "highest_plasma_frequency_eV": 2.22, "resistivity_times_mean_free_path_along_best_axis_1e-16_ohm_m2": 38.4, "resistivity_times_mean_free_path_along_worst_axis_1e-16_ohm_m2": 65.9}, "ground_state": {"method": "r²SCAN", "program": "dft", "energy_above_hull_meV_per_atom": 119, "magnetic_order": "antiferromagnetic", "kind_of_order_is_decided_in_this_method": false}, "notes_on_the_results": {"notes": ["The plasma frequency is 2.22 eV in the ab plane and 1.39 along c, with a root mean square of 1.98. On their own k-mesh, these sums have 0.47 states per eV and atom at the Fermi level.", "The resistivity times λ is 38.4 × 10⁻¹⁶ Ω m² in the ab plane and 65.9 along c, with a harmonic mean of 44.6.", "The remaining notes are on the crystal's structure and ground state.", "Started from a learned potential's guess instead, DFT relaxes the crystal into another form, with space group P4/mmm and 28.67 Å³ per atom, which is 4 meV per atom lower.", "The magnetic order is undecided, since the lowest states are too close to rank with confidence. DFT often gives a metal weak moments that the real one lacks, so this one's may not be real."]}, "run_times": {"this_property": ["r²SCAN single point with band energies, 17 runs (20 atoms, 200 k-points, spin-polarised): from 41 s (bands at 36 k-points) to 3.9 min (bands at 585 k-points) on 16 vCPUs (AMD EPYC), summing to 45 min.", "BoltzTraP2, band interpolation and Boltzmann transport, 5 runs (20 atoms, 34 bands): from 4 s (36 irreducible k-points) to 17 s (1,170 irreducible k-points) on 4 vCPUs (AMD EPYC), summing to 41 s.", "BoltzTraP2, band interpolation and Boltzmann transport (20 atoms, 34 bands, 3,227 irreducible k-points): 85 s on 32 vCPUs (AMD EPYC).", "Together these used 13 vCPU-hours."]}}